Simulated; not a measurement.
{"series": "The Os vacancy on OsSi (CsCl type)", "what_changes": "the face", "about": "These values are gathered from the members' own records, and the series may have further members that aren't given here. A pair of members is compared in the methods that have both. The methods disagree on it if two put it in opposite orders, each by more than any stated margin, and it's otherwise too close to tell if one is within that margin. Signs are counted likewise. A percentage is null where the mean size is within the margin. Agreement between methods doesn't show that they're right.", "quantities": [{"quantity": "its migration barrier in the easiest direction, in eV", "methods_and_checks": ["Plane-wave DFT, on the structures of each member's meta-GGA, which began from a learned potential's search. PBEsol and RPBE are single points. A migration barrier is the highest saddle of the lowest route found on which the defect advances without end, over the lowest form that has the same atoms, which needn't lie on that route. The faces are bare and relaxed, and are ideal cuts unless a note says otherwise. A plane's energy here is the mean of an ideal cut's two sides, so a single face of another plane can be lower. This method missed its lab check. The main method differed from 11 measured barriers of a metal's own adatom, on faces of Al, Cu, Ir, Rh and W, by 22% on average (9 too high), and gave no value for 1 more. Our limit for passing is 20%. Vacancies, formation energies and compounds' faces are unchecked."], "members": [{"member": "(110)", "note": "Its cell has 80 sites. In r²SCAN the Os vacancy on (110) forms for under 0.15 eV, so in equilibrium this face wouldn't stay as it was cut. In r²SCAN the Si adatom on (110) forms for under 0.15 eV, so in equilibrium this face wouldn't stay as it was cut.", "r²SCAN": 2.1, "PBEsol": 2.2, "RPBE": 1.95}, {"member": "(111)", "note": "Its cell has 99 sites. In r²SCAN the Si adatom on (111) forms for under 0.15 eV, so in equilibrium this face wouldn't stay as it was cut.", "r²SCAN": 3.12, "PBEsol": 3.28, "RPBE": 2.92}], "agreement": {"margin": 0.05, "all methods": {"on_each_member's_sign": {"agree": 2, "disagree": 0}, "on_each_pair's_order": {"agree": 1, "disagree": 0}}, "PBEsol against r²SCAN": {"on_each_member's_sign": {"agree": 2, "disagree": 0}, "on_each_pair's_order": {"agree": 1, "disagree": 0}, "mean_difference": 0.13, "mean_absolute_difference_as_percent_of_the_mean_size": 5.0, "mean_absolute_difference_in_changes_between_members_as_percent_of_their_mean_size": 5.9}, "RPBE against r²SCAN": {"on_each_member's_sign": {"agree": 2, "disagree": 0}, "on_each_pair's_order": {"agree": 1, "disagree": 0}, "mean_difference": -0.175, "mean_absolute_difference_as_percent_of_the_mean_size": 6.7, "mean_absolute_difference_in_changes_between_members_as_percent_of_their_mean_size": 4.9}}}, {"quantity": "its activation energy in the easiest direction, with its effective formation from the bulk at the exact composition, in eV", "methods_and_checks": ["Plane-wave DFT, on the structures of each member's meta-GGA, which began from a learned potential's search. PBEsol and RPBE are single points. A migration barrier is the highest saddle of the lowest route found on which the defect advances without end, over the lowest form that has the same atoms, which needn't lie on that route. The faces are bare and relaxed, and are ideal cuts unless a note says otherwise. A plane's energy here is the mean of an ideal cut's two sides, so a single face of another plane can be lower. This method missed its lab check. The main method differed from 11 measured barriers of a metal's own adatom, on faces of Al, Cu, Ir, Rh and W, by 22% on average (9 too high), and gave no value for 1 more. Our limit for passing is 20%. Vacancies, formation energies and compounds' faces are unchecked."], "members": [{"member": "(110)", "note": "Its cell has 80 sites. In r²SCAN the Os vacancy on (110) forms for under 0.15 eV, so in equilibrium this face wouldn't stay as it was cut. In r²SCAN the Si adatom on (110) forms for under 0.15 eV, so in equilibrium this face wouldn't stay as it was cut. Among the single defects, which set the chemical potentials: The search found other magnetic states, lower by up to 0.09 eV in r²SCAN. Their energies are used, but their structures weren't relaxed again. r²SCAN tends to overstate metals' magnetism.", "PBEsol": 2.49}, {"member": "(111)", "note": "Its cell has 99 sites. In r²SCAN the Si adatom on (111) forms for under 0.15 eV, so in equilibrium this face wouldn't stay as it was cut. Among the single defects, which set the chemical potentials: The search found other magnetic states, lower by up to 0.09 eV in r²SCAN. Their energies are used, but their structures weren't relaxed again. r²SCAN tends to overstate metals' magnetism.", "r²SCAN": 3.53, "PBEsol": 4.05, "RPBE": 3.36}]}]}